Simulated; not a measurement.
{"formula": "Nb2Co3Ir", "space_group": "P6_3/mmc", "property": "plasma frequency and Fermi velocity", "method": {"name": "r²SCAN", "program": "The DFT code and BoltzTraP2 26.3.1", "known_error": "In our tests on 28 metals, its plasma frequencies missed the measured ones by 13% in the median and were mostly too high, most of all in the magnets Fe and FeSn, at 1.7 and 2.6 times the measured."}, "notes": ["BoltzTraP2 interpolated the bands from 1966 irreducible k-points. The sums over the Fermi surface are at 300 K, without spin–orbit coupling, averaged over magnetic domains. The plasma frequency is Drude's, unscreened. All electrons are taken to have one mean free path λ, which isn't calculated. Correlations that make electrons heavier are left out.", "These are the figures of the magnetic order that is given, and can change much with that order.", "The remaining notes are on the crystal's structure and ground state.", "r²SCAN puts the magnetic metals Cr, Fe and Co too low in energy beside many of their compounds, so one that has been made can seem unstable, most of all where that element is among its competing phases.", "r²SCAN can give a metal moments that are too large, or that the real one lacks, and can choose the wrong order."], "caution": "The crystal's structure or ground state is in some doubt; see the notes after the results.", "values": {"plasma_frequency_eV": 2.11, "rms_fermi_velocity_1e5_m_per_s": 1.39, "resistivity_times_mean_free_path_1e-16_ohm_m2": 17.0, "lowest_plasma_frequency_eV": 1.99, "highest_plasma_frequency_eV": 2.35, "resistivity_times_mean_free_path_along_best_axis_1e-16_ohm_m2": 14.0, "resistivity_times_mean_free_path_along_worst_axis_1e-16_ohm_m2": 19.1}, "structure": {"cell": {"a": 4.787, "c": 8.248}, "sites": [["Nb", "4f", "1/3", "2/3", 0.0743], ["Co", "6h", 0.8277, 0.6554, 0.25], ["Ir", "2a", 0, 0, 0]], "relaxed_in": "r²SCAN", "starting_structure": "a calculated one from the Alexandria database"}, "ground_state": {"method": "r²SCAN", "program": "dft", "energy_above_hull_meV_per_atom": 55, "magnetic_order": "antiferromagnetic"}, "notes_on_the_results": {"notes": ["The plasma frequency is 1.99 eV in the ab plane and 2.35 along c, with a root mean square of 2.11. On their own k-mesh, these sums have 1.21 states per eV and atom at the Fermi level.", "The resistivity times λ is 19.1 × 10⁻¹⁶ Ω m² in the ab plane and 14.0 along c, with a harmonic mean of 17.0.", "The remaining notes are on the crystal's structure and ground state.", "In its magnetic order, a distortion shifts atoms by up to 0.04 Å, which is averaged out in the structure that is given."]}, "run_times": {"this_property": ["r²SCAN single point with band energies, 23 runs (24 atoms, 270 k-points, spin-polarised): from 66 s (bands at 52 k-points) to 3.7 min (bands at 240 k-points) on 16 vCPUs (AMD EPYC), summing to 49 min.", "BoltzTraP2, band interpolation and Boltzmann transport, 5 runs (24 atoms, 36 bands): from 6 s (52 irreducible k-points) to 35 s (1,966 irreducible k-points) on 4 vCPUs (AMD EPYC), summing to 68 s.", "Together these used 13 vCPU-hours."]}}